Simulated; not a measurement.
{"formula": "LaAg5", "space_group": "P6/mmm", "property": "Bader charges", "method": {"name": "r²SCAN, with Bader's analysis of the density", "program": "our DFT code", "known_error": "In our tests on over 100 crystals, our DFT code's and VASP's mean charges of an element differed by 0.01 e in the median, and by about 0.3 e at most, in perchlorates, where our DFT code's match a calculation with all the electrons."}, "notes": ["Sites are numbered by element in the order of the structure's list, and are given only where an element's atoms differ by 0.05 e or more.", "A Bader charge is not an oxidation state: in a salt it's usually smaller, and in an alloy it also counts how the atoms share the space.", "Our own script averages the atoms' charges, and gives any maximum of the density on a bond between two like atoms of a non-metal or metalloid to those atoms.", "Electrons between the atoms, as in an electride, count as an atom's unless the density has a maximum there."], "caution": "The crystal's structure or ground state is in some doubt; see the notes after the results.", "structure": {"cell": {"a": 5.609, "c": 4.675}, "sites": [["La", "1a", 0, 0, 0], ["Ag", "2c", "1/3", "2/3", 0], ["Ag", "3g", 0.5, 0, 0.5]], "relaxed_in": "r²SCAN", "starting_structure": "a calculated one from the Alexandria database"}, "values": {"mean_charges_e": {"La": 1.59, "Ag": -0.32}, "charges_of_unlike_sites_e": {"Ag1": -0.38, "Ag2": -0.28}, "mean_basin_volumes_Å3": {"La": 24.4, "Ag": 20.6}}, "ground_state": {"method": "r²SCAN", "program": "our DFT code", "energy_above_hull_meV_per_atom": 36, "magnetic_order": "none"}, "notes_on_the_results": {"notes": ["The remaining notes are on the crystal's structure and ground state.", "Another structure of this formula, one from Alexandria in space group F-43m, lies 28 meV per atom below the crystal."]}, "run_times": {"this_property": ["Our DFT code, r²SCAN single point with Bader charges (6 atoms, 891 k-points): 12 s on 4 vCPUs (AMD EPYC)."]}}